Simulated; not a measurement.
{"formula": "Ni3OF5", "space_group": "P1", "property": "relaxed structure and formation energy", "method": {"name": "r²SCAN+U (U = 2.4 eV on Ni)", "program": "dft", "known_error": "On oxides and halides with a U in our tests, it missed measured formation enthalpies by 0.03 eV per atom and volumes by 1% on average. Its competing phases and elements may have used any of our builds. Put on one zero, their energies agreed within 0.13 meV per atom in nine of ten, but about one magnetic run in fifty ended in another state."}, "notes": ["A learned potential took the relaxation's first steps, and DFT finished it. No distortion of lower symmetry was looked for, except any that an order of spins or orbitals brings, so the crystal may be unstable against one.", "The hull is built from a list of measured and predicted phases of these elements, in the same method. Most of those were relaxed by a learned potential and then loosely by DFT, which in a few left the potential's cell as it was.", "The energies of the metals with a U, and of O₂, F₂ and Cl₂, each have a shift that is fitted to measured formation enthalpies.", "In our tests on fluorides of Cr and Co, the method favoured the metal's higher valence by about 0.2 eV per metal atom, which bears on the energy above the hull.", "A label such as Ni1 counts that element's sites, in the structure's order.", "The formation energy is relative to Ni's fitted energy, O₂'s fitted energy and F₂'s fitted energy.", "Its gap is called direct or indirect in the zone of the magnetic cell, which is twice as large as the crystal's primitive cell and folds its bands.", "In our tests on five chlorides and bromides, the gap in r²SCAN with a U was up to 1.5 eV too narrow. We have tested no fluoride, whose gap may be several eV too narrow.", "r²SCAN+U can choose the wrong magnetic order, or give one to a crystal that really has none."], "values": {"formation_energy_eV_per_atom": -1.995, "energy_above_hull_meV_per_atom": 68, "band_gap_eV": 1.31, "gap_is_direct": true, "least_direct_gap_eV": 1.31, "density_g_per_cm3": 4.81, "volume_Å3_per_atom": 11.01, "magnetic_order": "antiferromagnetic", "kind_of_order_is_decided_in_this_method": true, "net_moment_μB_per_formula_unit": 0.0, "dimensions_of_bonding": 3, "is_polar": true, "nearest_neighbours_Å": {"Ni–O": 1.93, "Ni–F": 1.99}, "neighbours": {"Ni1, Ni2, Ni4 and Ni6": "1 O at 1.93 to 1.94 Å and 5 F at 1.99 to 2.04 Å [NiOF₅ octahedron, angles 79 to 102°]", "Ni3": "2 O at 1.94 Å and 4 F (1 at 2.02, 1 at 2.03 and 2 at 2.04 Å) [NiO₂F₄ octahedron, angles 79 to 101°]", "Ni5": "6 F at 1.99 to 2.02 Å [NiF₆ octahedron, angles 80 to 101°]", "O1 and O2": "3 Ni at 1.93 to 1.94 Å", "F1, F2, F3, F4, F6, F7, F8, F9 and F10": "3 Ni at 1.99 to 2.04 Å", "F5": "3 Ni (1 at 2.03 and 2 at 2.04 Å)"}, "shortest_distances_of_other_pairs_Å": {"Ni–Ni": 2.97}, "lowest_mixture_of_other_formulas": [{"formula": "NiF2", "space_group": "P4_2/mnm", "share_of_atoms": 0.833, "formation_energy_eV_per_atom": -2.309, "structure_is_from": "the Materials Project"}, {"formula": "Ni7O8", "space_group": "Fm-3m", "share_of_atoms": 0.119, "formation_energy_eV_per_atom": -1.166, "structure_is_from": "our own calculations"}, {"formula": "O2", "share_of_atoms": 0.048}], "energy_above_that_mixture_meV_per_atom": 68}, "structure": {"cell": {"a": 5.559, "b": 5.573, "c": 7.249, "alpha": 72.25, "beta": 72.35, "gamma": 72.38}, "sites": [["Ni", "1a", 0, 0, 0], ["Ni", "1a", 0.0077, 0.9973, 0.5068], ["Ni", "1a", 0.322, 0.3189, 0.6711], ["Ni", "1a", 0.3311, 0.3239, 0.1809], ["Ni", "1a", 0.6679, 0.6579, 0.3393], ["Ni", "1a", 0.6783, 0.641, 0.8384], ["O", "1a", 0.2319, 0.2227, 0.4699], ["O", "1a", 0.9715, 0.3483, 0.8366], ["F", "1a", 0.03, 0.6316, 0.1692], ["F", "1a", 0.0984, 0.0926, 0.2069], ["F", "1a", 0.3039, 0.687, 0.5066], ["F", "1a", 0.3725, 0.9487, 0.8391], ["F", "1a", 0.4303, 0.4182, 0.877], ["F", "1a", 0.5683, 0.5534, 0.138], ["F", "1a", 0.6351, 0.0204, 0.1717], ["F", "1a", 0.6954, 0.2948, 0.5115], ["F", "1a", 0.7719, 0.7624, 0.5389], ["F", "1a", 0.9013, 0.8834, 0.8048]], "relaxed_in": "r²SCAN+U (U = 2.4 eV on Ni)", "before_relaxation": {"source": "a calculated one from the Alexandria database", "space_group": "P1", "cell": {"a": 5.623, "b": 5.632, "c": 7.327, "alpha": 72.38, "beta": 72.33, "gamma": 72.36}, "sites": [["Ni", "1a", 0, 0, 0], ["Ni", "1a", 0.0058, 0.9973, 0.5056], ["Ni", "1a", 0.3224, 0.3212, 0.6706], ["Ni", "1a", 0.3312, 0.3254, 0.1791], ["Ni", "1a", 0.6673, 0.6595, 0.3373], ["Ni", "1a", 0.6764, 0.6453, 0.8367], ["O", "1a", 0.2304, 0.2251, 0.4697], ["O", "1a", 0.9719, 0.3512, 0.8358], ["F", "1a", 0.0294, 0.6326, 0.1676], ["F", "1a", 0.1002, 0.094, 0.2059], ["F", "1a", 0.305, 0.6889, 0.5056], ["F", "1a", 0.3709, 0.9518, 0.8369], ["F", "1a", 0.4316, 0.4193, 0.8762], ["F", "1a", 0.5669, 0.5563, 0.136], ["F", "1a", 0.6364, 0.0224, 0.1721], ["F", "1a", 0.6945, 0.2973, 0.5091], ["F", "1a", 0.7727, 0.7628, 0.5373], ["F", "1a", 0.9002, 0.8878, 0.8026]]}}, "notes_on_the_results": {"notes": ["Through their 1 O and 5 F, Ni1, Ni2, Ni4 and Ni6 each share edges with 2 Ni, and corners with 8 Ni (Ni–O/F–Ni 126 to 134°). Through its 2 O and 4 F, Ni3 shares edges with 2 Ni, and corners with 8 Ni (Ni–O/F–Ni 128 to 133°). Through its 6 F, Ni5 shares edges with 2 Ni, and corners with 8 Ni (Ni–F–Ni 128 to 132°).", "Another structure of this formula, one from the Materials Project in space group Amm2, is level with the crystal, and has nearly the same volume.", "Occupations of the d shells' natural orbitals, out of 1 for each spin, with U = 2.4 eV on Ni: Ni1, majority 1.00 × 5 and minority 1.00 × 2, 0.93, 0.14, 0.10; Ni2, majority 1.00 × 5 and minority 1.00 × 2, 0.93, 0.14, 0.11; Ni3, majority 1.00 × 5 and minority 1.00, 0.98, 0.88, 0.18, 0.12; Ni4, majority 1.00 × 5 and minority 1.00 × 2, 0.93, 0.14, 0.10. Other sites are left out."]}, "run_times": {"relaxation_and_ground_state": ["The learned potential PET-OMat, first guess at the structure, which DFT may not use (18 atoms): 10 s on 4 vCPUs (AMD EPYC).", "r²SCAN+U single point, 56 runs (spin-polarised): from 9 s (18 atoms, 48 k-points, light settings) to 86 s (36 atoms, 120 k-points) on 16 vCPUs (AMD EPYC), summing to 21 min.", "r²SCAN+U single point (18 atoms, 48 k-points, light settings): 16 s on 4 vCPUs (AMD EPYC).", "r²SCAN+U relaxation, 3 runs (spin-polarised): from 22 s (18 atoms, 48 k-points, 5 steps) to 2.0 min (36 atoms, 120 k-points, 4 steps) on 16 vCPUs (AMD EPYC), summing to 2.8 min.", "r²SCAN+U single point with band energies, 2 runs (36 atoms, 120 k-points, spin-polarised): 2.0 min (bands at 24 k-points) and 2.8 min (bands at 102 k-points) on 16 vCPUs (AMD EPYC).", "Together these used 7.8 vCPU-hours."]}}